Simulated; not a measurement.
{"formula": "ZnTiO3", "space_group": "R-3c", "property": "phonon spectrum", "method": {"name": "harmonic phonons by finite displacements in r²SCAN", "program": "Our DFT code for the forces and phonopy 4.13 for the interpolation, with our own scripts for the force constants and sums", "known_error": "In our tests of r²SCAN, 11 of 136 crystals with a measured structure had an imaginary mode, and in 7 crystals whose lowest mode was at 20i to 73i cm⁻¹, VASP's lay within 9 cm⁻¹ of it."}, "notes": ["The force constants are from frozen waves at 4 distinct wavevectors, on a superlattice that is at least 10 Å across.", "The LO–TO splitting is from Born charges and ε∞ found by perturbation theory in our DFT code with r²SCAN.", "The zone's boundary is listed only where a wave doubles the cell.", "The dispersion's lines are in the reciprocal axes of the conventional cell, and run from Γ up to the wave that doubles the primitive cell. A point with * is interpolated, which is least sure for the lowest branches, and can make a real mode imaginary. At ζ = 0 the longitudinal modes have their shift for that direction.", "A negative frequency is an imaginary one.", "Wavevectors q are in the reciprocal axes of the conventional cell.", "The remaining notes are on the crystal's structure and ground state.", "The gap in r²SCAN is typically 20 to 30% too narrow, by our tests."], "caution": "Some of these results are doubtful; see the notes after them.", "values": {"has_imaginary_modes": true, "most_imaginary_frequency_cm-1": -137, "most_imaginary_at": "Γ", "highest_frequency_cm-1": 769, "optical_frequencies_at_gamma_cm-1": [-137, 12, 69, 102, 102, 154, 154, 160, 160, 271, 271, 355, 355, 397, 401, 401, 409, 439, 492, 492, 515, 528, 554, 554, 558, 558, 768], "frequencies_at_zone_boundary_cm-1": {"q = (0, 1/2, 1)": [-69, 12, 51, 74, 95, 98, 118, 172, 178, 207, 212, 232, 258, 282, 315, 341, 408, 420, 429, 441, 462, 482, 506, 506, 524, 525, 575, 606, 711, 744], "q = (1/2, 0, 1/2)": [-54, -54, 113, 113, 128, 128, 190, 190, 224, 224, 272, 272, 319, 319, 326, 326, 351, 351, 432, 432, 456, 456, 501, 501, 538, 538, 582, 582, 751, 751], "q = (0, 0, 3/2)": [-20, -20, 118, 118, 118, 118, 225, 225, 225, 225, 264, 264, 305, 305, 305, 305, 397, 397, 450, 450, 450, 450, 536, 536, 549, 549, 549, 549, 756, 756]}, "dispersion_cm-1": {"(ζ, 0, 0)": {"ζ = 0": [-137, 0, 0, 0, 12, 69, 102, 154, 154, 159, 160, 271, 271, 273, 355, 382, 397, 401, 409, 439, 492, 492, 515, 528, 550, 554, 558, 558, 748, 768], "ζ = 3/4*": [-36, -31, 103, 108, 124, 136, 153, 199, 211, 222, 238, 259, 290, 300, 319, 352, 358, 398, 430, 434, 471, 474, 509, 509, 541, 541, 574, 577, 747, 748], "ζ = 3/2": [-69, 12, 51, 74, 95, 98, 118, 172, 178, 207, 212, 232, 258, 282, 315, 341, 408, 420, 429, 441, 462, 482, 506, 506, 524, 525, 575, 606, 711, 744]}, "(ζ, ζ, 0)": {"ζ = 0": [-137, 0, 0, 0, 12, 69, 102, 154, 154, 159, 160, 271, 271, 273, 355, 382, 397, 401, 409, 439, 492, 492, 515, 528, 550, 554, 558, 558, 748, 768], "ζ = 1/3*": [-57, -46, 88, 107, 126, 126, 135, 197, 211, 214, 227, 234, 290, 304, 316, 356, 378, 399, 417, 444, 454, 464, 484, 512, 519, 533, 585, 596, 738, 741], "ζ = 1/2": [-69, 12, 51, 74, 95, 98, 118, 172, 178, 207, 212, 232, 258, 282, 315, 341, 408, 420, 429, 441, 462, 482, 506, 506, 524, 525, 575, 606, 711, 744]}, "(0, 0, ζ)": {"ζ = 0": [-23, 0, 0, 0, 12, 102, 102, 154, 154, 160, 160, 271, 271, 355, 355, 383, 397, 401, 401, 409, 492, 492, 515, 528, 554, 554, 558, 558, 745, 768], "ζ = 3/4*": [-21, -8, 77, 77, 129, 129, 146, 167, 167, 217, 217, 263, 263, 349, 361, 361, 384, 394, 394, 416, 486, 486, 525, 532, 551, 551, 556, 556, 747, 766], "ζ = 9/8*": [-25, -10, 102, 102, 127, 127, 199, 199, 209, 241, 241, 267, 267, 310, 339, 339, 388, 408, 418, 418, 475, 475, 532, 536, 548, 548, 553, 553, 751, 761], "ζ = 3/2": [-20, -20, 118, 118, 118, 118, 225, 225, 225, 225, 264, 264, 305, 305, 305, 305, 397, 397, 450, 450, 450, 450, 536, 536, 549, 549, 549, 549, 756, 756]}}, "density_of_states": {"bin_width_cm-1": 40, "percent_of_modes": [0, 1, 8, 7, 5, 9, 6, 5, 5, 5, 7, 7, 8, 7, 6, 0, 0, 0, 6, 1], "percent_imaginary": 6.6}, "mean_frequency_cm-1": null, "zero_point_energy_meV_per_atom": null, "vibrational_entropy_J_per_K_mol_atoms": null, "isochoric_heat_capacity_J_per_K_mol_atoms": null}, "structure": {"cell": {"a": 5.123, "c": 13.504}, "sites": [["Zn", "6a", 0, 0, 0.25], ["Ti", "6b", 0, 0, 0], ["O", "18e", 0.376, 0, 0.25]], "relaxed_in": "r²SCAN", "starting_structure": "a guess, made by putting other elements into a known structure and scaling its cell"}, "ground_state": {"method": "r²SCAN", "program": "our DFT code", "energy_above_hull_meV_per_atom": 67, "magnetic_order": "none"}, "notes_on_the_results": {"notes": ["There are imaginary modes at 4 of the 4 wavevectors that were calculated. The lowest calculated mode is 137i cm⁻¹ at Γ. It has 70% of its kinetic energy on O and 21% on Zn, and moves the atoms mostly along c. O moves furthest. So the crystal would distort at 0 K, unless zero-point motion prevents it. Heat can make such a structure stable, which harmonic phonons can't show.", "The optical frequencies at Γ are without the shift of the longitudinal modes, which takes none above the highest.", "The sums over the modes don't count as values, since they need every mode to be real. With every imaginary mode, which is 6.6% of all, taken as a real one of the same size, the sums over the zone give a mean frequency of 343 cm⁻¹, a zero-point energy of 63.9 meV per atom, and at 298 K an entropy of 21.4 and a heat capacity of 19.3 J/(K·mol of atoms). The lowest gap in the spectrum runs from 606 to 711 cm⁻¹.", "The remaining notes are on the crystal's structure and ground state.", "Another structure of this formula, one from the Materials Project in space group R-3, lies 58 meV per atom below the crystal."]}, "run_times": {"this_property": ["Our DFT code, r²SCAN single point, 9 runs (10 atoms, 200 k-points): 9 to 22 s each on 4 vCPUs (AMD EPYC), summing to 3.0 min.", "Our DFT code, r²SCAN single point, 21 runs (20 atoms, 100 k-points): 12 to 28 s each on 16 vCPUs (AMD EPYC), summing to 6.0 min.", "Our DFT code, r²SCAN DFPT permittivity and Born charges with their ground state (10 atoms, 162 k-points, further k-points of its own for the field's response): 13 s on 16 vCPUs (AMD EPYC).", "phonopy, phonon spectrum and thermal properties from given force constants (10 atoms): 5 s on 4 vCPUs (AMD EPYC).", "phonopy, phonon density of states from given force constants (10 atoms): 4 s on 4 vCPUs (AMD EPYC).", "phonopy, phonon dispersion from given force constants (10 atoms): 2 s on 4 vCPUs (AMD EPYC).", "Together these used 1.9 vCPU-hours."]}}